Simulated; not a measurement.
{"material": "amorphous TeO₂", "defect": "Sb in place of Te", "method": "These results are calculated by density functional theory, in the hybrid HSE06 unless a key names another functional. The film is modelled by 6 periodic cells, with no surface, which were chosen from 8 for a low energy and a wide gap. First the learned potential PET-MAD-S 1.6 quenched them from the melt at about 50 K/ps, with springs to keep hot anions from pairing. r²SCAN then aged each by keeping whichever of over 100 local disturbances lowered it, and r²SCAN+rVV10 relaxed it to zero stress. Plain r²SCAN then relaxed its atoms once more. Each site is a random Te atom of a cell. The film only relaxes about the defect, and isn't melted or annealed with it, so an impurity that was there during growth may be bonded otherwise. Our plane-wave PAW DFT code relaxed each charge at fixed volume and spin, first in r²SCAN (500 eV) from distorted starts and from the neighbouring charges' structures, and then in HSE06 (450 eV) from the best of those, at Γ. Spin–orbit coupling and zero-point motion are left out. Charged cells have Kumagai and Oba's correction, and vertical levels that of Gake et al., both in our own code, with the film's dielectric constants from perturbation theory in r²SCAN, at Γ in one to three of its cells.", "known_error": "In our tests, mostly on vacancies, H and main-group guests in oxides and nitrides, a site's thermodynamic level in HSE06 moved by 0.05 eV in VASP at the same structures (root mean square), by 0.2 in a cell four times as large, and by 0.2 with 60% more starts, which moved a mean of six sites by 0.1. Most hardly moved, and a few by 1 eV or more. Those starts moved HSE06's vertical levels by 0.4 eV, and formation energies in both HSE06 and r²SCAN by 0.2, apart from two sites in Si₃N₄. Where we compared them, HSE06's gaps of such cells lay from about 1.5 eV under measured ones (SiO₂ and AlN) to about 1 over (Nb₂O₅), so whether a level near an edge is in a real film's gap isn't settled.", "check_against_measurements": "In HSE06, eleven vertical levels in amorphous oxides were 0.9 eV from measured absorption, photoemission and detrapping energies (root mean square), which misses our bar of 0.6, though an absorption also has the attraction that these leave out. The error in a change was 1.2 eV, against 2.1 for predicting none. HSE06's thermodynamic levels in two silicate glasses failed against redox potentials in melts: under 80% of pairs were in order, and changes were worse than predicting none. A melt compensates each charge and these cells don't, and the errors follow the defect's charge, by about 1 eV for each unit.", "definitions": "A level is the Fermi level at which two relaxed charges are equal in energy, whatever barrier lies between them. A vertical level keeps the atoms of its first charge, and has no attraction between electron and hole. Each method's edges are its own highest filled and lowest empty levels of the same cell with nothing added. They can be tail states, and they and the film's own traps can lie on the miscoordinated atoms that a fast quench leaves. U is the level at which a charge gains an electron less that at which it loses one. It is given only at sites where every carrier is on or beside the defect, and the spin on the Sb changes in both steps with no bond between anions made or broken, so its mean needn't be the difference of the mean levels. A carrier counts as spread if under about half of it lies in a sphere of 15 atoms' volume. So small a cell can't hold a shallow, hydrogen-like state. A state with no unpaired electron is spin-restricted. Each method has its own state of each charge, which is the lowest that it found, except that one with a spread carrier has to be 0.7 eV lower to count, and one with a carrier trapped elsewhere 0.5 eV. Charges that weren't tried can be lower, as the film itself can trap further carriers. A bond is any contact within 0.45 Å of the covalent radii's sum that no third atom bridges at over 80°. Formation energies have the Fermi level at the method's own valence edge, and exchange atoms with rhombohedral Sb and trigonal Te. They leave out what the glass itself gained, where undoing the defect shows a gain. If the Sb held all the change, its formal valence would be the charge plus 4.", "charges_tried": ["+1", "0", "−1"], "sites": 6, "levels": [{"charges": "+1/0", "above_valence_edge_in_hse06_ev": {"mean": 2.28, "standard_deviation": 0.42, "sites": 6}, "below_conduction_edge_in_hse06_ev": {"mean": 1.64, "standard_deviation": 0.44, "sites": 6}, "above_valence_edge_by_site_in_hse06_ev": [1.94, 2.39, 1.86, 2.8, 1.95, 2.73], "above_valence_edge_where_all_carriers_are_on_or_beside_the_defect_in_hse06_ev": {"mean": 2.45, "standard_deviation": 0.43, "sites": 4}, "above_valence_edge_in_r2scan_ev": {"mean": 1.69, "standard_deviation": 0.46, "sites": 6}, "notes_on_hse06": ["At 2 of the 6 sites a carrier lies mainly on the film's atoms beyond the defect's first neighbours at charge +1, in a trap that the film has anyway or that the defect made."]}, {"charges": "0/−1", "above_valence_edge_in_hse06_ev": {"mean": 0.91, "standard_deviation": 0.34, "sites": 6}, "below_conduction_edge_in_hse06_ev": {"mean": 3.01, "standard_deviation": 0.34, "sites": 6}, "above_valence_edge_by_site_in_hse06_ev": [1.01, 0.96, 0.67, 0.54, 0.77, 1.51], "above_valence_edge_in_r2scan_ev": {"mean": 0.54, "standard_deviation": 0.32, "sites": 6}}, {"charges": "+1/−1", "above_valence_edge_in_hse06_ev": {"mean": 1.59, "standard_deviation": 0.31, "sites": 6}, "below_conduction_edge_in_hse06_ev": {"mean": 2.33, "standard_deviation": 0.32, "sites": 6}, "above_valence_edge_by_site_in_hse06_ev": [1.48, 1.67, 1.27, 1.67, 1.36, 2.12], "above_valence_edge_where_all_carriers_are_on_or_beside_the_defect_in_hse06_ev": {"mean": 1.68, "standard_deviation": 0.35, "sites": 4}, "above_valence_edge_in_r2scan_ev": {"mean": 1.11, "standard_deviation": 0.34, "sites": 6}, "notes_on_hse06": ["At 2 of the 6 sites a carrier lies mainly on the film's atoms beyond the defect's first neighbours at charge +1, in a trap that the film has anyway or that the defect made."]}], "vertical_levels": [{"from_charge": "+1", "to_charge": "0", "above_valence_edge_in_hse06_ev": {"mean": 3.54, "standard_deviation": 0.23, "sites": 2}, "below_conduction_edge_in_hse06_ev": {"mean": 0.38, "standard_deviation": 0.26, "sites": 2}, "above_valence_edge_by_site_in_hse06_ev": [null, 3.71, 3.38, null, null, null], "notes_on_hse06": ["At 4 of the 6 sites there is no value, as a carrier lay away from the defect, the orbital nearest the gap wasn't the defect's, the changed state wasn't found on it, or a calculation failed. The mean leaves such sites out."]}, {"from_charge": "0", "to_charge": "+1", "above_valence_edge_in_hse06_ev": {"mean": 0.29, "standard_deviation": 0.35, "sites": 6}, "below_conduction_edge_in_hse06_ev": {"mean": 3.63, "standard_deviation": 0.39, "sites": 6}, "above_valence_edge_by_site_in_hse06_ev": [-0.12, 0.54, -0.1, 0.37, 0.26, 0.77], "notes_on_hse06": ["At 2 of the 6 sites it lies within the valence band."]}, {"from_charge": "0", "to_charge": "−1", "above_valence_edge_in_hse06_ev": {"mean": 2.51, "standard_deviation": 0.31, "sites": 6}, "below_conduction_edge_in_hse06_ev": {"mean": 1.41, "standard_deviation": 0.33, "sites": 6}, "above_valence_edge_by_site_in_hse06_ev": [2.45, 2.65, 2.03, 2.55, 2.4, 2.98]}, {"from_charge": "−1", "to_charge": "0", "above_valence_edge_in_hse06_ev": {"mean": 0.14, "standard_deviation": 0.23, "sites": 2}, "below_conduction_edge_in_hse06_ev": {"mean": 3.82, "standard_deviation": 0.29, "sites": 2}, "above_valence_edge_by_site_in_hse06_ev": [-0.02, null, null, null, null, 0.3], "notes_on_hse06": ["At 1 of the 6 sites it lies within the valence band.", "At 4 of the 6 sites there is no value, as a carrier lay away from the defect, the orbital nearest the gap wasn't the defect's, the changed state wasn't found on it, or a calculation failed. The mean leaves such sites out."]}], "u_by_charge_in_hse06_ev": {"0": {"mean": -1.53, "standard_deviation": 0.5, "sites": 4}}, "states_in_hse06": [{"charge": "+1", "sites_by_where_its_carriers_lie": {"on or beside the defect": 4, "some trapped elsewhere in the film": 2}, "sites_where_it_is_the_lowest_of_the_charges_tried_somewhere_in_the_gap": 6, "sites_by_unpaired_electrons": {"0": 6}, "sites_with_a_hexavalent_Te": 2, "the_guests_spin_and_bonds_are_of": "the 4 of these sites with no carrier elsewhere", "bonds_of_the_added_Sb": {"O": {"mean_number": 5.5, "mean_length_angstrom": 1.97}}, "formation_energy_in_r2scan_ev": {"mean": -1.68, "standard_deviation": 0.62, "sites": 6}}, {"charge": "0", "sites_by_where_its_carriers_lie": {"on or beside the defect": 6}, "sites_where_it_is_the_lowest_of_the_charges_tried_somewhere_in_the_gap": 0, "sites_by_unpaired_electrons": {"1": 6}, "sites_by_element_with_most_spin": {"Sb": 6}, "spin_on_the_added_Sb_where_the_state_has_unpaired_electrons": {"mean": 0.38, "standard_deviation": 0.02, "sites": 6}, "bonds_of_the_added_Sb": {"O": {"mean_number": 4.7, "mean_length_angstrom": 2.03}}, "formation_energy_in_r2scan_ev": {"mean": 0.02, "standard_deviation": 0.23, "sites": 6}}, {"charge": "−1", "sites_by_where_its_carriers_lie": {"on or beside the defect": 6}, "sites_where_it_is_the_lowest_of_the_charges_tried_somewhere_in_the_gap": 6, "sites_by_unpaired_electrons": {"0": 6}, "bonds_of_the_added_Sb": {"O": {"mean_number": 3.8, "mean_length_angstrom": 2.07}, "Te": {"mean_number": 0.2, "mean_length_angstrom": 3.14}}, "formation_energy_in_r2scan_ev": {"mean": 0.55, "standard_deviation": 0.17, "sites": 6}}], "film": {"cells": 6, "atoms_in_a_cell": {"O": 68, "Te": 34}, "atoms_of_all_its_cells_by_number_of_bonds_in_r2scan": {"O": {"1": 22, "2": 363, "3": 23}, "Te": {"3": 36, "4": 129, "5": 39}}, "density_in_r2scan_rvv10_g_per_cm3": 5.56, "static_dielectric_constant_in_r2scan": 26.13, "electronic_dielectric_constant_in_r2scan": 4.64, "gap_in_hse06_ev": 3.92, "gap_in_r2scan_ev": 3.1, "cells_found_to_trap_one_hole_stably_with_nothing_added_in_hse06": "6 of 6", "level_of_that_hole_above_valence_edge_in_hse06_ev": {"mean": 0.71, "standard_deviation": 0.07, "sites": 6}, "cells_found_to_trap_one_electron_stably_with_nothing_added_in_hse06": "6 of 6", "level_of_that_electron_above_valence_edge_in_hse06_ev": {"mean": 3.03, "standard_deviation": 0.13, "sites": 6}}, "run_times": ["a batch of r²SCAN relaxations in our DFT code, 102 runs (102 atoms): 14 to 642 s each on 16 vCPUs (AMD EPYC).", "a batch of HSE06 relaxations in our DFT code, 30 runs (102 atoms): 58 to 411 s each on 16 vCPUs (AMD EPYC).", "a batch of HSE06 single points in our DFT code, 6 runs (102 atoms): 104 to 187 s each on 16 vCPUs (AMD EPYC)."]}